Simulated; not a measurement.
{"formula": "Bi2ZnB2O7", "space_group": "Pba2", "property": "the electronic and static permittivities, Born charges and optical vibrations at Γ", "method": {"name": "the dielectric response, starting from the crystal as relaxed in HSE06+D3", "program": "our DFT code", "run_in": "HSE06+D3", "by_quantity": ["birefringence: HSE06+D3, of the electrons alone, at long wavelengths; in size", "refractive index: HSE06+D3, of the electrons alone, at long wavelengths"], "in_general": "Perturbation theory gives the electronic permittivity and, except in most magnets, the Born charges. Where it can't take the ground state's functional, another stands in. Harmonic vibrations give the ions' part. Against measurements, r²SCAN's electronic permittivity was typically 5% off (HSE06's 2%), at worst 31% high or 66% low, and the top frequency 3%. Across 120 crystals, r²SCAN's static permittivity was typically 4% off below 20, and 21% above. Our DFT code gives the electrons' response and force constants. A repeat uses VASP. Our own scripts take slopes where runs give only forces or Berry phases, impose symmetry and sum rules, find the modes, and apply Gonze and Lee's formulas.", "caveats": ["Our DFT code calculated the response to a field and the vibrations at Γ by perturbation theory in HSE06+D3, for the relaxed crystal. The force constants come from a coarser k-mesh than usual, and are corrected by the change that r²SCAN shows between the two. The field's k-mesh was a little too coarse. So the response is corrected by two thirds of the change that r²SCAN shows from that mesh to a converged one, since HSE06's electronic permittivity changed by about that share in our tests."]}, "values": {"electronic_permittivity": 4.07, "static_permittivity": 18.9, "refractive_index": 2.017, "birefringence": 0.064, "lowest_optical_vibration_at_Γ_in_cm⁻¹": 54, "highest_vibration_at_Γ_without_the_longitudinal_shift_in_cm⁻¹": 1413, "highest_vibration_at_Γ_with_the_longitudinal_shift_in_cm⁻¹": 1459}, "structure": {"cell": {"a": 10.752, "b": 10.916, "c": 4.866}, "sites": [["Bi", "4c", 0.0149, 0.1869, 0], ["Bi", "4c", 0.1795, 0.5319, -0.003], ["Zn", "4c", 0.241, 0.2593, 0.5095], ["B", "4c", 0.0149, 0.6275, 0.4532], ["B", "4c", 0.1162, 0.9803, 0.4973], ["O", "2a", 0, 0, 0.6217], ["O", "2b", 0, 0.5, 0.3639], ["O", "4c", 0.0216, 0.642, 0.75], ["O", "4c", 0.0865, 0.2983, 0.3282], ["O", "4c", 0.1301, 0.6726, 0.3103], ["O", "4c", 0.1354, 0.0229, 0.2412], ["O", "4c", 0.1983, 0.9158, 0.6472], ["O", "4c", 0.1993, 0.1735, 0.8427]], "relaxed_in": "HSE06+D3", "starting_structure": "a measured one from the Crystallography Open Database"}, "notes_on_the_results": {"notes": ["Our DFT code calculated the response to a field and the vibrations at Γ by perturbation theory in HSE06+D3, for the relaxed crystal. The force constants come from a coarser k-mesh than usual, and are corrected by the change that r²SCAN shows between the two. The field's k-mesh was a little too coarse. So the response is corrected by two thirds of the change that r²SCAN shows from that mesh to a converged one, since HSE06's electronic permittivity changed by about that share in our tests. Uncorrected, its mean is 4.00.", "Electronic permittivity ε∞, with the ions held: 4.20 along a, 3.94 along b and 4.07 along c, with a mean of 4.07. Well below the gap and above the vibrations, the mean gives a refractive index of 2.017, and the birefringence is 0.064.", "Born charges in e, as means over directions, with their range over an element's sites: Bi +4.12 to +4.38, Zn +2.24, B +2.35 to +2.65, O −2.41 to −2.11.", "Static permittivity, with the ions free and the cell held: 28.0 along a, 15.9 along b and 12.9 along c, with a mean of 18.9. Of the 14.9 that the ions add to the mean, 2.38 comes from the vibration at 56 cm⁻¹ (kinetic energy 76% Bi and 15% O) and 1.59 from that at 102 cm⁻¹ (41% Bi, 35% O and 19% Zn). The lowest vibration that adds 0.1 or more is at 54 cm⁻¹ (71% Bi and 23% O), and adds 0.41. The polar vibrations' mean frequency, weighted by what each adds and taken over inverse squares, is 99 cm⁻¹.", "Optical vibrations at Γ, without the longitudinal shift, run from 54 to 1413 cm⁻¹, and number 141. The lowest one's kinetic energy is 71% Bi and 23% O, and the highest one's 74% B and 26% O. With the field that a long polar wave brings, the highest frequency in any direction is 1459 cm⁻¹."]}, "run_times": {"this_calculation": ["Our DFT code, HSE06+D3 DFPT Γ-point phonons with their ground state (48 atoms, 8 k-points): 91 min on 32 vCPUs (AMD EPYC).", "Our DFT code, r²SCAN DFPT Γ-point phonons with their ground state, 2 runs (48 atoms): 38 min (8 k-points) and 87 min (24 k-points) on 16 vCPUs (Intel Xeon).", "Our DFT code, HSE06 single point (48 atoms, 4 k-points): 2.6 min on 16 vCPUs (AMD EPYC).", "Our DFT code, HSE06 DFPT permittivity and Born charges with their ground state (48 atoms, 4 k-points): 11 min on 16 vCPUs (AMD EPYC).", "Our DFT code, r²SCAN DFPT permittivity and Born charges with their ground state, 2 runs (48 atoms): 74 s (4 k-points) and 8.8 min (24 k-points, 96-point k-mesh for the field's response in a reduced basis) on 16 vCPUs (AMD EPYC).", "Together these used 88 vCPU-hours."]}}